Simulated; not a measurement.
{"kind": "the pinning of a ferroelectric domain wall by a point defect", "material": "HfO₂", "phase": "the polar orthorhombic phase (Pca2₁), with its long axis a, its polar and spacer layers of oxygen stacked along b, and its polar axis c. Its non-polar parent is taken as the cubic fluorite", "condition": "on its own relaxed lattice", "wall": "180° wall on (100), with the tetragonal pattern reversed and the polar layers in register", "domains": "B is A under the operation (a,b,−c) about a cation's site of the cubic fluorite. The tetragonal pattern is the oxygen columns' alternating shift along a.", "route": "As the wall moves, the threefold oxygens pass through the cations' plane, into the next tetrahedron along c.", "defect": "Ti in place of Hf, neutral", "site": "at (0, 0, 0) of the non-polar parent's cell", "method": "Plane-wave PAW DFT at 0 K, with no applied field and no zero-point energy, in our DFT code, whose builds are named with the runs below. The main method is r²SCAN+rVV10, on whose forces the structures were relaxed. The periodic cell has 192 sites and two walls, and is 42 Å long. Its vectors are held at the clean cell's, midway through a step. The defect repeats every 7.1 Å along the wall, one to 51 Å², and every energy is for that area. One wall was put at 6 places, 2.6 Å apart. At each, the defect began on its own site, wherever the switching had carried that, and its diffusion wasn't searched. Deep in a domain the defect lies 11.8 Å or more from either wall. Each time DFT relaxed it, the learned potential PET-MAD then relaxed 11 shaken copies, and DFT tried the lowest other forms that it found, and those from the wall's other places, if any. PET-MAD also relaxed up to 12 starts each time with one nearby oxygen moved by about 1 Å. DFT tried up to three low forms from those, and any like forms from the other places, short of a hop, which lowered none of the structures. A wall's stated distance leaves out any slide or lean of under a fifth of a step. At its lowest place, the host's moves and any empty site count from a clean cell whose wall lies only about there, which can shift them by 0.1 Å or more. A climbing elastic band joins each place to the next. It began on the clean wall's path, and on another too where PET-MAD found a lower one from other orders of the moving rows. The values in r²SCAN, PBEsol, LDA and HSE06 are single points on the main method's structures, stretched to each one's own lattice, which tend to agree better than separate relaxations would. Our DFT code's energies are on a shifted 2×2×1 k-mesh, at a cutoff of 540 eV (510 in HSE06). Its search for lower electronic states was on for each of those points, which were closed shells, without spin.", "numerical_checks": "For 55 cases in AlN, GaN and ZnO, a cell of 1.5 or 2 times the area, with longer columns, changed 54 bindings by 0.012 eV on average (7% of their mean size, and 0.15 eV at most, though some under 0.04 eV rose by half or more), and one by 0.22 eV, or 46% (GaN's N vacancy with a charge of +3, which took another form in the wider cell). But the barrier through the defect, less the clean wall's, fell in 46 of the 47 that have one, on average by about 100% of its mean size, and in nine enough to change its sign. For three defects in PbTiO₃, at 2.25 times the area, those two changes were 27% and 87%. For six at HfO₂'s Pbca wall, at twice the area, they were 7% and 104%, and for a charged vacancy the second changed sign. At another of HfO₂'s (010) walls three bindings fell by 8 to 38%, most for a charged vacancy that had held the wall partway through a step. So barriers, and such bindings, hold only for the cell that is named. Other walls of fluorites, and the niobates, hadn't been compared so. In 16 cases VASP's bindings on the same structures differed by 4% on average. Three times as many shaken copies changed none of 15 defects in AlN, HfO₂ and PbTiO₃ by over 1 meV, but shakes can miss a lower form altogether. Only fluorites can have had such starts, and the method says if they did. ", "series": ["The 180° wall on (100), with the tetragonal pattern reversed and the polar layers in register, moving so that the threefold oxygens pass through the cations' plane, into the next tetrahedron along c, in HfO₂, on its own relaxed lattice, with a defect at (0, 0, 0) of the non-polar parent's cell, in a supercell of 192 sites, changing the defect", "The 180° wall on (100), with the tetragonal pattern reversed and the polar layers in register, moving so that the threefold oxygens pass through the cations' plane, into the next tetrahedron along c, with Ti in place of a cation, neutral, at (0, 0, 0) of the non-polar parent's cell, in a supercell of 192 sites, changing the crystal"], "lab_check": "No measured wall energy, barrier or binding energy was found for HfO₂ or ZrO₂, so these values are unchecked. Of the first twelve 180° walls calculated in Hf₀.₅Zr₀.₅O₂, the main method's lowest is the one that is locally Pbca, which is the one that has been imaged (PMC8814215). That is a weak test, since earlier calculations agree. A preprint's line scans find more La at two of HfO₂'s walls than in the domains (arXiv:2603.15041), and our mark, set beforehand, was that La paired with a vacancy binds by over 0.05 eV at more than half of the walls. It does so at four of the six that were calculated, one of them by only 0.07 eV, and the other two give no binding, since the vacancy hops. That too is weak, as it tests only a sign, and our rule for telling a hop was settled after those runs.", "frame": "The wall lies in the xy plane, with the domain A above it and B below, and a step moves it upwards, so that B grows. From the non-polar parent, A's cations are shifted against its anions towards +x, and B's towards −x, and at a 90° wall both towards +z as well. A row is a line of atoms along x.", "meanings": "The binding energy is how far the lowest of the wall's places lies below the defect deep in the domain that it prefers. It's about zero or negative for a defect that repels the wall. The highest climb is the largest rise from any place to a later one as the wall passes, where steps beyond those calculated are taken to have the clean barrier.", "binding_energy_eV": {"r²SCAN+rVV10": 0.126, "r²SCAN": 0.138, "PBEsol": 0.128, "LDA": 0.115, "HSE06": 0.154}, "energy_deep_in_B_less_that_deep_in_A_eV": {"r²SCAN+rVV10": 0.0, "r²SCAN": -0.001, "PBEsol": 0.0, "LDA": 0.001, "HSE06": -0.001}, "clean_wall's_barrier_eV": {"r²SCAN+rVV10": 0.097, "r²SCAN": 0.09, "PBEsol": 0.103, "LDA": 0.124, "HSE06": 0.097}, "barrier_of_the_step_through_the_defect_upwards_and_downwards_eV": {"r²SCAN+rVV10": [0.031, 0.136], "r²SCAN": [0.019, 0.135], "PBEsol": [0.039, 0.143], "LDA": [0.063, 0.157], "HSE06": [0.015, 0.152]}, "highest_climb_to_pass_the_defect_upwards_and_downwards_eV": {"r²SCAN+rVV10": [0.224, 0.251], "r²SCAN": [0.229, 0.262], "PBEsol": [0.231, 0.25], "LDA": [0.24, 0.247], "HSE06": [0.254, 0.291]}, "agreement": "The methods agree on the sign of the defect's binding energy to the wall, and span 25% of the largest value. Every method puts the barrier of the step through the defect, as the mean of its two directions, less the clean wall's within 0.02 of zero. The methods agree on the sign of the highest climb to pass the defect, in the harder direction, less the clean wall's barrier, and span 37% of the largest value.", "as_the_wall_passes": {"states": ["defect deep in A", "wall 6.5 Å below the defect", "top of band 1", "wall 3.9 Å below the defect", "top of band 2", "wall 1.3 Å below the defect", "top of band 3", "wall 0.5 Å above the defect", "top of band 4", "wall 3.9 Å above the defect", "top of band 5", "wall 6.5 Å above the defect", "defect deep in B"], "energies_eV": {"r²SCAN+rVV10": [0.0, 0.004, 0.104, 0.023, 0.125, -0.021, 0.01, -0.126, 0.014, -0.006, 0.098, 0.009, 0.0], "r²SCAN": [0.0, 0.008, 0.104, 0.031, 0.123, -0.022, -0.003, -0.138, 0.008, -0.007, 0.09, 0.008, -0.001], "PBEsol": [0.0, 0.003, 0.106, 0.019, 0.123, -0.023, 0.015, -0.128, 0.014, -0.006, 0.103, 0.009, 0.0], "LDA": [0.0, -0.003, 0.114, 0.008, 0.131, -0.021, 0.042, -0.115, 0.023, -0.005, 0.123, 0.011, 0.001], "HSE06": [0.0, 0.011, 0.116, 0.037, 0.136, -0.018, -0.003, -0.155, 0.007, -0.006, 0.098, 0.008, -0.001]}}, "in_r²SCAN+rVV10": {"clean_wall_energy_mJ_per_m2": 268, "single_domain": {"lattice_Å": {"a": 5.231, "b": 5.018, "c": 5.043}, "change_of_polarisation_as_the_wall_passes_by_Berry_phases_µC_per_cm2": 136.1}, "deep_in_A": {"Ti in place of Hf": {"distances_to_the_nearest_counter_ions_Å": [1.86, 2.02, 2.02, 2.06, 2.08, 2.24, 2.31, 3.26], "Bader_charge": 2.36}, "furthest_move_of_a_host_atom": "O, by 0.13 Å"}, "deep_in_B": {"Ti in place of Hf": {"distances_to_the_nearest_counter_ions_Å": [1.86, 2.01, 2.02, 2.06, 2.08, 2.24, 2.32, 3.26], "Bader_charge": 2.36}, "furthest_move_of_a_host_atom": "O, by 0.14 Å"}, "at_the_lowest_of_the_wall's_places": {"Ti in place of Hf": {"distances_to_the_nearest_counter_ions_Å": [1.85, 1.94, 1.96, 2.03, 2.14, 2.23, 3.04, 3.07], "Bader_charge": 2.34}, "furthest_move_of_a_host_atom": "O, by 0.38 Å"}}, "from_the_last_filled_level_to_the_first_empty_one_on_the_k-mesh_deep_in_A_deep_in_B_and_at_the_lowest_place_eV": {"r²SCAN+rVV10": [3.22, 3.24, 3.2], "HSE06": [4.47, 4.49, 4.44], "with_the_walls_and_no_defect": {"r²SCAN+rVV10": 4.75, "HSE06": 5.88}}, "structure_in_r²SCAN+rVV10": {"about": "The atoms within 3.9 Å of the defect at the lowest of the wall's places, in Å from it.", "atoms": ["Ti 0.000 0.000 0.000", "O -0.479 1.632 -0.716", "O 0.459 0.901 1.662", "O 1.248 -0.741 -1.310", "O -1.270 -1.087 1.145", "O -1.242 -0.904 -1.489", "O 1.210 -1.488 1.146", "O 2.857 0.914 0.468", "O -2.903 0.905 0.413", "O -0.319 -3.082 -0.751", "Hf -2.406 -2.241 -0.303", "Hf 2.426 0.006 2.245", "O 1.971 1.832 -2.027", "Hf 2.495 -2.290 -0.284", "Hf 0.072 -2.224 -2.575", "Hf -0.142 -2.272 2.622", "Hf -2.747 0.038 2.275", "O -0.607 1.046 -3.389", "Hf -0.080 2.671 2.582", "Hf -2.548 2.728 -0.284", "Hf 0.075 2.754 -2.536", "Hf -2.488 0.091 -2.885", "Hf 2.637 2.776 -0.303", "O 1.246 3.485 1.122", "Hf 2.582 0.081 -2.880"]}, "run_times": ["r²SCAN+rVV10 relaxation of the unit cell in our DFT code, with starts or steps proposed by the learned potential PET-MAD, and its Berry phases (12 atoms): 73 s on 8 vCPUs (AMD EPYC).", "r²SCAN+rVV10 relaxations and elastic bands of a clean wall in our DFT code, with starts or steps proposed by the learned potential PET-MAD (96 atoms): 1,931 s on 8 vCPUs (AMD EPYC).", "r²SCAN+rVV10 single points in our DFT code, with a search for lower electronic states (96 atoms): 954 s on 8 vCPUs (AMD EPYC).", "r²SCAN+rVV10 relaxations and elastic bands of the clean wall in the defect's cell, in our DFT code, with starts or steps proposed by the learned potential PET-MAD (192 atoms): 2,864 s on 32 vCPUs (AMD EPYC).", "r²SCAN+rVV10 relaxations of the defect with the wall at one place, in our DFT code, with starts or steps proposed by the learned potential PET-MAD, 8 runs (192 atoms): 272 to 704 s each on 16 vCPUs (AMD EPYC, Intel Xeon).", "r²SCAN+rVV10 relaxations in our DFT code, where the defect's forms at the wall's places differed, from each other's (192 atoms): 607 s on 16 vCPUs (Intel Xeon).", "a search by the learned potential PET-MAD for forms of the defect with one anion moved far, and r²SCAN+rVV10 relaxations in our DFT code of any low ones, 8 runs (192 atoms): 74 to 278 s each on 16 vCPUs (AMD EPYC, Intel Xeon).", "r²SCAN+rVV10 elastic bands of one step of the wall, in our DFT code, with starts or steps proposed by the learned potential PET-MAD, 5 runs (192 atoms): 1,324 to 2,583 s each on 16 vCPUs (AMD EPYC, Intel Xeon).", "r²SCAN+rVV10 single points in our DFT code, with a search for lower electronic states, 2 runs (192 atoms): 1,357 to 2,553 s each on 16 vCPUs (AMD EPYC).", "r²SCAN relaxation of the unit cell in our DFT code, with starts or steps proposed by the learned potential PET-MAD, and its Berry phases (12 atoms): 61 s on 8 vCPUs (AMD EPYC).", "r²SCAN single points in our DFT code, with a search for lower electronic states, 2 runs (192 atoms): 1,471 to 5,860 s each on 16 vCPUs (AMD EPYC, Intel Xeon).", "PBEsol relaxation of the unit cell in our DFT code, with starts or steps proposed by the learned potential PET-MAD, and its Berry phases (12 atoms): 63 s on 8 vCPUs (AMD EPYC).", "PBEsol single points in our DFT code, with a search for lower electronic states, 2 runs (192 atoms): 311 to 3,331 s each on 16 vCPUs (AMD EPYC, Intel Xeon).", "LDA relaxation of the unit cell in our DFT code, with starts or steps proposed by the learned potential PET-MAD, and its Berry phases (12 atoms): 55 s on 8 vCPUs (AMD EPYC).", "LDA single points in our DFT code, with a search for lower electronic states, 2 runs (192 atoms): 309 to 724 s each on 16 vCPUs (AMD EPYC, Intel Xeon).", "HSE06 relaxation of the unit cell in our DFT code, with starts or steps proposed by the learned potential PET-MAD (12 atoms): 63 s on 8 vCPUs (AMD EPYC).", "HSE06 single points in our DFT code, with a search for lower electronic states (192 atoms): 183 s on one H200.", "HSE06 single points in our DFT code, with a search for lower electronic states (192 atoms): 13,254 s on 32 vCPUs (Intel Xeon)."]}